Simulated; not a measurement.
{"material": "amorphous Ta₆₀Hf₃₅N₅", "nominal_atomic_percent": {"Hf": 35.0, "N": 5.0, "Ta": 60.0}, "how_its_cells_were_made": "The learned potential PET-MAD-S 1.6 cooled 6 melts of about 100 atoms (starting temperature 4500 K) at 99 to 300 K/ps, with its pressure corrected to DFT's, to 45% of their starting temperature, and then to 300 K in a few ps. VASP, in r²SCAN at one k-point, without spin, then relaxed each glass's atoms and volume at 0 K. Springs keep nitrogen atoms from pairing while a cell is hot, so a real melt might lose that nitrogen as gas. So fast a quench leaves more disorder than a real glass has, and the composition may really crystallise or unmix.", "cell": "Number 5 of 6. One cell's values scatter about the glass's.", "atoms_in_the_cell": {"Hf": 35, "N": 5, "Ta": 61}, "structure": {"method": "A learned potential's quench, relaxed in r²SCAN by VASP.", "cubic_cell_side_angstrom": 12.477, "positions_angstrom": {"Hf": [[3.01, 8.57, 3.09], [2.97, 9.45, 10.6], [2.6, 2.34, 11.98], [8.78, 9.93, 1.55], [3.12, 3.46, 2.5], [6.3, 4.78, 9.73], [7.25, 5.07, 2.24], [11.27, 8.11, 1.93], [5.33, 1.83, 10.32], [6.14, 12.09, 0.25], [8.97, 0.19, 1.39], [5.66, 10.94, 3.24], [7.62, 9.06, 5.56], [12.04, 6.32, 8.27], [7.44, 0.34, 8.59], [0.36, 3.69, 1.11], [1.03, 9.31, 0.64], [7.13, 6.92, 7.69], [4.42, 5.9, 7.24], [9.85, 8.27, 7.94], [8.35, 10.97, 11.12], [2.49, 10.96, 8.18], [3.07, 5.11, 12.07], [10.56, 5.25, 2.82], [6.09, 9.23, 12.06], [3.07, 5.86, 4.76], [12.33, 6.44, 11.69], [12.46, 7.04, 4.97], [6.79, 1.64, 2.63], [5.77, 3.1, 7.26], [4.36, 0.8, 4.73], [0.22, 2.26, 5.95], [10.7, 3.59, 11.39], [4.0, 0.81, 1.67], [7.95, 1.79, 11.76]], "N": [[11.5, 5.03, 9.96], [8.31, 9.76, 3.62], [0.84, 8.13, 2.87], [8.55, 5.68, 3.9], [9.04, 9.27, 9.86]], "Ta": [[1.38, 6.3, 2.07], [7.43, 9.81, 8.56], [10.45, 8.68, 11.35], [5.95, 8.04, 2.3], [0.74, 4.24, 4.0], [3.6, 7.78, 0.35], [8.04, 4.58, 11.86], [8.57, 2.89, 9.26], [9.74, 1.7, 6.56], [5.32, 11.19, 9.82], [0.2, 1.51, 10.74], [6.56, 5.95, 4.93], [8.56, 4.34, 7.15], [0.49, 9.8, 4.03], [9.27, 3.11, 1.49], [9.4, 6.49, 5.63], [10.5, 10.67, 9.18], [1.72, 12.44, 5.92], [3.06, 3.07, 5.84], [2.42, 11.45, 3.14], [11.41, 3.21, 8.49], [12.03, 0.27, 7.84], [7.15, 1.13, 5.62], [11.5, 12.21, 5.08], [1.29, 12.32, 0.59], [4.68, 9.0, 7.83], [7.85, 7.61, 10.46], [4.41, 0.58, 7.85], [9.5, 5.58, 9.56], [3.32, 10.28, 5.54], [11.52, 11.57, 2.42], [10.38, 9.42, 4.69], [9.35, 11.26, 6.78], [2.17, 7.96, 7.0], [3.58, 3.94, 9.21], [8.45, 3.59, 4.5], [10.2, 0.82, 9.96], [11.11, 11.2, 12.21], [1.0, 4.18, 10.15], [1.09, 1.4, 3.19], [4.4, 5.91, 2.34], [5.9, 6.26, 12.41], [10.81, 2.16, 3.57], [5.02, 7.31, 9.97], [11.38, 1.34, 0.74], [1.51, 4.83, 7.13], [3.77, 10.5, 0.81], [0.31, 8.74, 9.54], [0.53, 11.35, 10.2], [2.3, 6.67, 9.52], [1.91, 1.81, 8.49], [5.44, 3.56, 4.31], [3.09, 12.42, 10.81], [4.97, 8.11, 5.13], [5.48, 3.4, 0.51], [5.97, 11.23, 6.5], [8.87, 7.02, 0.5], [8.61, 7.63, 3.2], [12.31, 9.95, 6.9], [11.07, 4.43, 5.88], [8.74, 11.77, 4.19]]}}, "density": {"method": "The volume that VASP's r²SCAN gave after the learned potential's quench.", "known_error": "Against 31 measured amorphous metals it was 3% high on average, and its root-mean-square error in a change was 9%.", "g_per_cm3": 14.8}, "resistivity": {"method": "Calculated by the Kubo–Greenwood formula, in r²SCAN without spin, by our plane-wave PAW DFT code, at 500 eV on a shifted 3×3×3 mesh. The formula's delta function is broadened to a half-width of 0.1 eV at 1/e of its height. The conductivity is averaged over the axes. The structure is VASP's relaxed one, with no thermal motion, so the temperature enters only by the Fermi function. Spin–orbit coupling, localisation beyond the cell, and a real sample's impurities, voids and surfaces are left out.", "known_error": "It narrowly missed our bar on 93 measured amorphous metals with under 40% of Mn, Fe and Co. It was about 10% low on average, and the root-mean-square error of the logarithm was 26% (32% among films), against 53% for one constant. By a split made afterwards, the 71 that are based on transition metals give 21% against 28%, with 83% of clearly different pairs in the right order, where our bar is 85%. All ten that measure over 300 µΩ cm came out at 0.4 to 0.7 of that. Only one of the 93 held nitrogen, and none was a boride or phosphide of an early transition metal.", "cautions": ["Some of these results are doubtful; see the notes after them."], "at_300_k_microohm_cm": 167.0, "at_other_broadenings_microohm_cm": {"0.05 eV": 174.0, "0.2 eV": 161.0, "0.4 eV": 153.0}, "notes_on_the_results": {"cautions": ["In this cell, the program found no broadening at which the conductivity is level at 300 K.", "Among the checked alloys that were calculated at 100 to 200 µΩ cm, one constant did as well as this method (22%), so a small difference from another such alloy may not be real."]}}, "density_of_states": {"method": "Our sums over the same levels, in r²SCAN without spin, by our plane-wave PAW DFT code, each broadened by exp(−x²/s²) with s = 0.15 eV, and counting both spins.", "known_error": "It wasn't checked against measurements. A measured Sommerfeld coefficient is larger than the bare one, by the electrons' coupling to vibrations and spins.", "at_the_fermi_level_per_ev_and_atom": 0.85}, "run_times": ["r²SCAN ground state and Kubo–Greenwood sums in our DFT code (101 atoms): 614 s on 16 vCPUs (AMD EPYC)."]}